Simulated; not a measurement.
{"formula": "K2ZnCoF6", "space_group": "P4/mmm", "property": "band gap", "method": {"name": "HSE06, without phonons or spin–orbit coupling", "program": "dft", "known_error": "In our tests on 44 magnetic insulators of 3d metals, HSE06 missed the measured gap, mostly an edge of absorption, by 0.7 eV on average, and was usually too wide."}, "notes": ["Whether the gap is direct is judged in the zone of the magnetic cell, which is twice as large as the crystal's primitive cell and folds its bands.", "Excitations within a partly filled d shell can absorb light far below this gap.", "The remaining notes are on the crystal's structure and ground state.", "r²SCAN+U can choose the wrong magnetic order, or give one to a crystal that really has none."], "structure": {"cell": {"a": 4.056, "c": 8.111}, "sites": [["K", "2g", 0, 0, 0.2494], ["Zn", "1c", 0.5, 0.5, 0], ["Co", "1d", 0.5, 0.5, 0.5], ["F", "2e", 0, 0.5, 0.5], ["F", "2f", 0, 0.5, 0], ["F", "2h", 0.5, 0.5, 0.2487]], "relaxed_in": "r²SCAN+U (U = 2.3 eV on Co)", "starting_structure": "a calculated one, made by putting other elements into a structure from the Materials Project or the Crystallography Open Database and relaxing it with the learned potential PET-OMat"}, "values": {"band_gap_eV": 5.11, "gap_type": "direct", "least_direct_gap_eV": 5.11, "sizes_of_the_largest_moments_within_atomic_spheres_μB": {"Co": 2.64}}, "ground_state": {"method": "r²SCAN+U", "program": "dft", "energy_above_hull_meV_per_atom": 1, "band_gap_eV": 3.92, "magnetic_order": "antiferromagnetic"}, "run_times": {"this_property": ["HSE06 single point with band energies (20 atoms, 24 k-points, bands at 5 k-points, spin-polarised): 1.8 min on 16 vCPUs (Intel Xeon)."]}}